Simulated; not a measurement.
{"property": "capture of carriers at a defect's level", "host": "Hf₀.₅Zr₀.₅O₂ in hafnia's polar orthorhombic form, with Hf and Zr in alternate (001) planes", "formula": "HfZrO4", "space_group": "Pc", "defect": "N on a site of O next to Ti on a site of Hf", "symbol": "N_O–Ti_Hf", "level": "(+2/+1)", "lies_on": "site 2 of O's 4 kinds (2 Hf and 1 Zr at a mean 2.11 Å in the crystal)", "method": "Every value is calculated by DFT, and not measured, in our plane-wave PAW DFT code. Each is under its method's name: the screened hybrid HSE06; DD-r²SCAN, which is r²SCAN with a share of 1/ε∞ = 0.205 of unscreened exact exchange; the middle-range hybrid HISS; or plain r²SCAN, whose gap is too narrow. The cell has 144 sites, on r²SCAN's lattice, with one mean-value k-point and smooth cutoffs centred on 510 eV (HSE06 and HISS) and 540 eV (DD-r²SCAN and r²SCAN). Each charge's start came from a search of many sites, shapes and spins in r²SCAN and HSE06, on an earlier build. HSE06 relaxed those starts. To find two states that a downhill path joins, one charge's structure is then given the other charge and relaxed. Each method relaxed both states at those spins, and followed each along the line through the minima, with closed shells kept unpolarised. Lower electronic states were searched for at both minima's structures, and not at the other points. The points take a looser SCF tolerance than the default, which moved a test's energy by under 0.2 meV. Where the carrier leaves its orbital on the defect, the difference of the two curves is extended as a straight line. Levels have Kumagai and Oba's correction (Phys. Rev. B 89, 195205), and count from that method's own band edges. The ions beyond the cell are added, as a second vibration that a point charge displaces, to the relaxation energies, Huang–Rhys factors, light, barriers and cross-sections. Cross-sections follow Alkauskas, Yan and Van de Walle (Phys. Rev. B 90, 075202), on each method's anharmonic curves. All take HSE06's electron–phonon coupling with the bands within 26 meV of the edge, uncorrected for the cell's charge, and a point charge's Sommerfeld factor at HSE06's harmonic mean mass. That analysis is by our own code. There is no spin–orbit coupling, dispersion term, vibrational entropy or narrowing of the gap by vibrations.", "lab_check": {"result": "This kind missed most of the marks that were set before it was compared with measurements. Only its levels passed. The figures are HSE06's, mostly for Si, Ge and GaN, and no gate oxide or silicon nitride was checked.", "levels": "Passed in HSE06 and DD-r²SCAN, and missed in the other two. 55 of 57 were found, and missed by 0.13 eV on average (10% of the gap), and by up to 0.67. DD-r²SCAN's missed by 0.13, HISS's by 0.18 and r²SCAN's by 0.28. Differences within a host missed by 0.14 eV, which is 90% of their mean size, though those over 0.2 eV had the right sign in 93% of pairs. The only three in oxides (Ga₂O₃ and ZnO) were all about 0.4 eV too shallow (34 to 71% of their depth). HSE06's gaps of GaN and AlN are 8% too narrow, and the other hybrids' 5 to 16% too wide. Oxides' gaps may be further off.", "relaxation_energies": "Missed. 20 were too large by 0.17 eV on average (53% of the measured mean), as an offset and not a factor, and the other hybrids' were larger still. In GaN about 0.07 eV of that comes from how the measured ones are defined. Changes within a host were good to 28%, and those over 0.1 eV had the right sign in 96% of pairs. Ten phonon energies were 37% too low, largely as they leave out the ions beyond the cell.", "light": "Missed. All 16 energies were too low, by 0.45 eV on average (17%; DD-r²SCAN's missed by 12% and HISS's by 11%) and by up to 1.3 in ZnO, though changes over 0.2 eV within a host all had the right sign. Ten widths in GaN were within 11% on average, but their order was unreliable.", "cross_sections": "Missed badly. 30 of 44 got a value. The 16 that release under three times their relaxation energy were off by a median factor of 10, and by up to 10⁵. The other 14 were off by a median factor of about 6,000, and by up to 10¹⁰ or more, nearly all too low, as were all 7 at attractive centres.", "barriers": "Missed. The cross-sections' own had a value for only 11, which missed by 0.02 eV on average, or as much as their size. Of the 16 classical barriers on the curves, 8 were under 0.1 eV, and the rest were 0.12 to 2.3 eV. So a high barrier or a small cross-section here doesn't show that the real capture is slow."}, "known_error": "A random sample, of 69 levels of 25 defects, was repeated in HSE06 in a cell about twice as large, at one k-point. In gaps over 2 eV the levels moved by 0.3% of the gap on average, the relaxation energies by 1.5% of their mean and the barriers by 5% of theirs. In narrower gaps those were 1.3%, 7% and 27%, the last mostly in a few cases. Cross-sections typically moved under twofold, but at worst by over 10⁵ (in Ge). By the later, fuller set of those repeats, about one in nine distances between the minima, and one in seven Huang–Rhys factors, moved by 10% or more. Searching 26 crossings in all coordinates changed their barriers by about 20% of their mean, and lowered 5 by over 0.1 eV. In a small cell, VASP's HSE06 repeated 172 sums of the two relaxation energies to 0.3% of their mean in the wider gaps, and to 0.5% in the narrower. In one more it ended in another electronic state, and was 55% higher. A barrier that rests on an extended curve is rough. Searching 61 defects again, with three times the random moves, found a lower state at 7 of their 183 stable charges (4%).", "definitions": "Q is the mass-weighted distance along the straight line from the higher charge's minimum (x = 0) to the lower's (x = 1). A charge's relaxation energy is its energy at the other's structure above its own minimum. Its phonon energy is from the cell's curvature along Q about that minimum, and its Huang–Rhys factor counts the phonons in its relaxation. A barrier on the curves is the least classical energy at which the two states meet, with the carrier at its band's edge. Tunnelling or a crossing off the line can make a real activation energy far lower, and a repulsive centre's field adds to it. Marcus's is (released − λ)²/4λ, for the mean relaxation energy λ, where the two are within twofold. A capture is inverted if it releases more than the final charge's relaxation energy. Light's energies are vertical ones, between the level and that band's edge. They're given where they lie in the gap and both charges keep the carrier on the defect, and don't show that it glows. A width is at half height, for a Gaussian. It takes one vibration along the line for all those in the cell, and so is narrower than they would give wherever soft and stiff ones both take part. A cross-section is for direct capture by many phonons alone, into one final structure, and is the coefficient over √(3kT/m), with the density-of-states mass. It leaves out capture through excited or hydrogen-like states, other vibrations, Auger capture and light, so a real one can be far larger. The carrier is taken to be in its band, though many oxides trap holes by themselves. A host's atom between the sites, with an empty site beside it, has sometimes just swung aside by about 1 Å, with its bonds whole. A small v is a vacancy.", "notes_with_values_in_HSE06_unless_they_name_another_method": ["In this host HSE06 traps a hole with no defect, about 0.35 eV from its band's edge. So a defect binds one only by as much as its level is deeper than that.", "Some of these results are doubtful; see the notes after them."], "band_gap_eV": {"HSE06": 5.62, "DD-r²SCAN": 6.33, "HISS": 6.49, "r²SCAN": 4.47}, "level_above_valence_band_eV": {"HSE06": 1.87, "DD-r²SCAN": 2.25, "HISS": 2.43, "r²SCAN": 1.11}, "distance_between_the_minima_u½Å": {"HSE06": 2.78, "DD-r²SCAN": 2.81, "HISS": 2.83, "r²SCAN": 2.64}, "longest_move_of_an_atom_Å": {"HSE06": 0.29, "DD-r²SCAN": 0.29, "HISS": 0.29, "r²SCAN": 0.28}, "part_of_each_relaxation_energy_from_ions_beyond_the_cell_eV": 0.29, "states": [{"charge": 2, "net_spin_μB": 1, "structure_in_HSE06": "One N lies 0.59 Å from a 3-fold site of O, with 1 O at 1.33 Å, 1 Ti at 2.02 Å, 1 Hf at 2.30 Å and 1 Zr at 2.73 Å. One Ti lies 0.38 Å from a 7-fold site of Hf, with 6 O at 1.91 to 2.22 Å and 1 N at 2.02 Å. Those two atoms are 2.02 Å apart. Of the host's other atoms, these have drawn apart: O–Hf from 2.14 to 3.15 Å.", "relaxation_energy_eV": {"HSE06": 1.37, "DD-r²SCAN": 1.41, "HISS": 1.48, "r²SCAN": 1.22}, "phonon_energy_meV": {"HSE06": 35, "DD-r²SCAN": 35, "HISS": 36, "r²SCAN": 35}, "Huang_Rhys_factor": {"HSE06": 35.0, "DD-r²SCAN": 36.0, "HISS": 37.0, "r²SCAN": 30.0}}, {"charge": 1, "net_spin_μB": 0, "structure_in_HSE06": "One N lies 0.36 Å from a 3-fold site of O, with 1 O at 1.47 Å, 1 Ti at 2.07 Å, 1 Hf at 2.19 Å and 1 Zr at 2.31 Å. One Ti lies on a 7-fold site of Hf, with 6 O at 1.91 to 2.19 Å and 1 N at 2.07 Å. Those two atoms are 2.07 Å apart. Of the host's other atoms, these have drawn apart: O–Hf from 2.14 to 3.18 Å.", "relaxation_energy_eV": {"HSE06": 1.37, "DD-r²SCAN": 1.41, "HISS": 1.47, "r²SCAN": 1.27}, "phonon_energy_meV": {"HSE06": 37, "DD-r²SCAN": 37, "HISS": 38, "r²SCAN": 37}, "Huang_Rhys_factor": {"HSE06": 33.0, "DD-r²SCAN": 34.0, "HISS": 35.0, "r²SCAN": 30.0}}], "electron_capture": {"reaction": "N_O–Ti_Hf(+2) + e⁻ → N_O–Ti_Hf(+1)", "centre": "attractive", "energy_released_eV": {"HSE06": 3.75, "DD-r²SCAN": 4.08, "HISS": 4.07, "r²SCAN": 3.35}, "Marcus's_barrier_eV": {"HSE06": 1.03, "DD-r²SCAN": 1.26, "HISS": 1.13, "r²SCAN": 0.89}, "emitted_light_eV": {"HSE06": 2.38, "DD-r²SCAN": 2.67, "HISS": 2.59, "r²SCAN": 2.08}, "its_width_at_0_K_eV": {"HSE06": 0.56, "DD-r²SCAN": 0.57, "HISS": 0.58, "r²SCAN": 0.55}, "absorbed_light_that_frees_the_carrier_eV": {"HSE06": 5.12, "DD-r²SCAN": 5.49, "HISS": 5.55}, "doubts_on_the_cross_section": "An attractive centre often captures much faster through its hydrogen-like states.", "direct_multiphonon_cross_section_at_300_K_cm²": {"HSE06": 1.1e-24, "DD-r²SCAN": "under 1e-24", "HISS": "under 1e-24", "r²SCAN": 1e-22}, "in_HSE06": {"coupling_eV_per_u½Å": 0.023, "coupling_taken_at": "N_O–Ti_Hf(+1)", "Sommerfeld_factor_at_300_K": 18.0, "coefficient_at_300_K_cm³_per_s": 9.5e-18, "cross_section_cm²": {"150 K": "under 1e-24", "450 K": 3.4e-23}}}, "hole_capture": {"reaction": "N_O–Ti_Hf(+1) + h⁺ → N_O–Ti_Hf(+2)", "centre": "repulsive", "energy_released_eV": {"HSE06": 1.87, "DD-r²SCAN": 2.25, "HISS": 2.43, "r²SCAN": 1.11}, "barrier_on_the_curves_eV": {"HSE06": 0.05, "r²SCAN": 0.0}, "Marcus's_barrier_eV": {"HSE06": 0.04, "DD-r²SCAN": 0.12, "HISS": 0.15, "r²SCAN": 0.0}, "emitted_light_eV": {"HSE06": 0.5, "DD-r²SCAN": 0.84, "HISS": 0.95}, "its_width_at_0_K_eV": {"DD-r²SCAN": 0.58, "HISS": 0.6}, "absorbed_light_that_frees_the_carrier_eV": {"HSE06": 3.24, "DD-r²SCAN": 3.66, "HISS": 3.9, "r²SCAN": 2.39}, "doubts_on_the_cross_section": "With the coupling at N_O–Ti_Hf(+1) instead, HSE06 gives 7.4e-20 cm².", "direct_multiphonon_cross_section_at_300_K_cm²": {"HSE06": 2.1e-17, "DD-r²SCAN": 2.1e-18, "HISS": 1.1e-18, "r²SCAN": 6.9e-17}, "its_range_among_the_hybrids_in_decades": 1.3, "in_HSE06": {"coupling_eV_per_u½Å": 0.014, "coupling_taken_at": "N_O–Ti_Hf(+2)", "Sommerfeld_factor_at_300_K": 0.016, "coefficient_at_300_K_cm³_per_s": 1.6e-10, "cross_section_cm²": {"150 K": 4.8e-18, "450 K": 4.4e-17}, "its_activation_energy_near_300_K_eV": 0.05}}, "agreement_between_methods": {"the_level_lies": {"in the gap's lower half": "HSE06, DD-r²SCAN, HISS and r²SCAN"}, "the_lower_barrier_on_the_curves_is": {"the hole's": "HSE06, DD-r²SCAN, HISS and r²SCAN"}, "the_electron's_capture_is": {"inverted": "HSE06, DD-r²SCAN, HISS and r²SCAN"}, "the_hole's_capture_is": {"inverted": "HSE06, DD-r²SCAN and HISS", "not inverted": "r²SCAN"}, "range_of_λ_among_the_hybrids_as_percent_of_its_mean": 7}, "atoms_in_HSE06": {"orbital_that_takes_the_carrier": "By Löwdin's projections at x = 0.5 and one k-point, which can make like atoms differ, it has 53% on N1 (mostly p), 20% on O1 (mostly p) and 7% on Zr1 (mostly d), and 1% on the half of the atoms that is furthest from the defect.", "bonds_and_near_distances_that_change_most_Å_from_+2_to_+1": ["Zr1–N1 2.732 → 2.312", "Zr1–O8 2.147 → 2.321", "O1–N1 1.332 → 1.471", "Hf1–N1 2.295 → 2.190", "Zr2–O1 2.346 → 2.250", "Zr2–N1 3.071 → 2.986"], "columns": "atom | place at x = 0, in Å from the defect's middle | move to x = 1, in Å | moments at x = 0 and 1, in μB | Bader charges likewise", "nearest_atoms": ["N1 | 0.60 0.76 -0.30 | 0.17 -0.04 -0.23 | 0.57 0.00 | -0.50 -0.94", "Ti1 | -0.60 -0.76 0.30 | 0.06 0.09 -0.03 | -0.02 0.00 | 2.35 2.37", "O1 | -0.68 1.02 -0.55 | 0.01 -0.01 -0.08 | 0.24 0.00 | -0.79 -0.90", "O2 | -1.95 -1.44 1.47 | 0.03 0.02 -0.03 | 0.00 0.00 | -1.32 -1.33", "O3 | 0.44 -1.71 -1.06 | -0.03 -0.09 0.02 | 0.02 0.00 | -1.33 -1.34", "O4 | 0.62 -1.80 1.44 | 0.03 0.03 0.01 | 0.00 0.00 | -1.34 -1.35", "O6 | -0.15 0.50 2.07 | 0.02 0.02 -0.03 | 0.03 0.00 | -1.31 -1.32", "Hf1 | 2.08 2.44 0.21 | -0.06 -0.07 -0.01 | 0.04 0.00 | 2.75 2.75", "O7 | 0.46 3.31 -1.11 | -0.03 0.05 0.01 | 0.00 0.00 | -1.38 -1.38", "Zr1 | 1.74 -0.45 -2.47 | -0.09 0.07 0.10 | 0.04 0.00 | 2.72 2.71", "Zr2 | -0.86 2.35 -2.48 | 0.01 -0.02 0.04 | 0.01 0.00 | 2.73 2.74", "O8 | 3.27 -1.39 -3.65 | 0.02 -0.02 0.01 | 0.00 0.00 | -1.38 -1.38"]}, "curves_in_HSE06": {"columns": "x | Q in u½Å | the cell's energy in eV above its own minimum, of N_O–Ti_Hf(+2) | of N_O–Ti_Hf(+1). Brackets mark a point that the curve leaves out, as one charge's electrons are changing their state there or before it, and a dash one that wasn't obtained.", "points": ["-1.47 | -4.07 | 2.605 | 6.151", "-1.09 | -3.02 | 1.407 | 4.475", "-0.72 | -2.00 | 0.608 | 3.088", "-0.36 | -0.99 | 0.145 | 1.950", "0.00 | 0.00 | 0.000 | 1.086", "0.25 | 0.69 | 0.069 | 0.626", "0.50 | 1.39 | 0.274 | 0.287", "0.75 | 2.08 | 0.613 | 0.074", "1.00 | 2.78 | 1.086 | 0.000", "1.35 | 3.73 | 1.962 | 0.164", "1.65 | 4.58 | (2.713) | 0.636", "1.93 | 5.37 | – | 1.444", "2.20 | 6.11 | – | 2.652"]}, "host_crystal": {"primitive_cell_Å": ["0.0000 5.0511 0.0000", "-0.0077 0.0000 5.0781", "5.2654 0.0000 -0.0080"], "supercell_matrix": [[-2, 1, -1], [1, -2, -1], [-1, -2, 1]], "nearest_image_Å": 12.5, "means_over_directions_in_r²SCAN": {"optical_permittivity": 4.88, "static_permittivity": 23.6, "mean_longitudinal_optical_phonon_meV": 83}, "masses_of_one_band_and_valley_in_HSE06": {"electron": {"density_of_states": 1.8, "harmonic_mean": 1.8}, "hole": {"density_of_states": 2.5, "harmonic_mean": 1.7}}}, "notes_on_the_results": {"notes_with_values_in_HSE06_unless_they_name_another_method": ["This N_O–Ti_Hf(+2) lies 0.15 eV above the lowest that was found at that charge, and so is metastable. The level between the two charges' lowest states is at 2.02 eV from the valence band's edge.", "N_O–Ti_Hf(+2) is never the lowest charge (a negative U), by at least 0.03 eV: +3 and +1 are equal at 2.04 eV from the valence band's edge."]}, "run_times": ["HSE06 relaxation and search for lower electronic states in our DFT code, 4 runs (144 atoms): 31 to 37 s each on one H100.", "HSE06 in our DFT code: both charges' relaxations, the points of both curves, and the searches for lower electronic states (144 atoms): 257 s on one H100.", "HSE06 relaxation of the perfect supercell, and band edges in the primitive cell, in our DFT code (144 atoms): 24 s on one H200.", "HSE06 electron–phonon couplings with the band edges in our DFT code (144 atoms): 145 s on one H100.", "DD-r²SCAN in our DFT code: both charges' relaxations, the points of both curves, and the searches for lower electronic states (144 atoms): 316 s on one H100.", "DD-r²SCAN relaxation of the perfect supercell, and band edges in the primitive cell, in our DFT code (144 atoms): 24 s on one H200.", "HISS in our DFT code: both charges' relaxations, the points of both curves, and the searches for lower electronic states (144 atoms): 325 s on one H100.", "HISS relaxation of the perfect supercell, and band edges in the primitive cell, in our DFT code (144 atoms): 34 s on one H200.", "r²SCAN in our DFT code: both charges' relaxations, the points of both curves, and the searches for lower electronic states (144 atoms): 795 s on 32 vCPUs (Intel Xeon 6975P-C).", "r²SCAN relaxation of the perfect supercell, and band edges in the primitive cell, in our DFT code (144 atoms): 17 s on 32 vCPUs (AMD EPYC)."]}